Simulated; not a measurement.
{"property": "core-level binding energies and their shifts (XPS)", "surface": "bare hexagonal La₂O₃(0001)", "species": "AcOH (acetic acid), adsorbed whole. 1 of its O is bonded to 2 La of the surface; 1 of its O is bonded to 1 La of the surface; 1 of its C is bonded to 1 La and 1 O of the surface. Within the slab 1 La–O bond formed.", "structure_from": "r²SCAN+rVV10 in our DFT code relaxed it, after a search with a learned potential. It's the lowest structure found in which the adsorbate stays whole, but the search also met a lower product of a reaction. In that functional it lies at -1.06 eV from the clean slab and the free adsorbate.", "series": ["Core levels after adsorption of AcOH on bare oxides, changing the oxide", "Core levels after adsorption of AcOH on hexagonal La₂O₃(0001), changing how the surface is ended"], "slab": "The slab was cut from the bulk crystal, with 2 layers of five planes, of which the lowest is held. Its back is bare and relaxed. Here its cell has 56 O, 36 La, 2 C and 4 H in all, on 1.20 nm², which makes 0.83 of the added species per nm².", "definition": "A binding energy is the energy that takes one electron out of that atom's core shell, with the other electrons relaxed and the nuclei held, as in the main line of an X-ray photoelectron spectrum (XPS). It counts from the clean face's vacuum level, with the substrate's own lines held where they are on the clean face, as spectra are aligned in practice. A measured spectrum counts from the sample's Fermi level, and so lies several eV lower, so it's the distances between the lines here, the substrate's included, that compare with one. A shift is this line less the other, so that a positive one is a higher binding energy. Its initial-state part is the change in the depth of the shell's Kohn–Sham level without a hole, and its final-state part is the rest, which is negative where the hole is better screened. Satellites, multiplets and vibrations are left out.", "method": "Plane-wave PAW DFT in VASP 6.6.1, in r²SCAN, HSE06 and PBEsol, all on that one structure, with a cutoff of 450 eV, real-space projectors, Gaussian smearing of 0.05 eV, the Γ point, and the Coulomb kernel cut off across the vacuum. The PAW files are O, La, C and H. Each energy is the difference of two self-consistent total energies, with and without the hole (ΔSCF). The hole is spherical and has no spin, and the rest of the core is frozen. The runs have no spin. The electron leaves the slab. Our own classical correction turns the thin slab, with a hole in every cell, into a thick solid with one hole. It treats the hole as a charge in a layered dielectric (after Komsa and Pasquarello, Phys. Rev. Lett. 110, 095505, 2013), whose permittivity is the slab's own answer to a field in r²SCAN. With a hole the bands' fillings are held, with few or no empty bands, so VASP's warnings of too few bands and of their order are expected. The energy is minimised until a step gains under 3 meV, or for at most 16 steps (twice, if those still gain over 30), in PBEsol from the ground state's orbitals, and then in each other functional from the last one's. That aims at the state which grows out of the ground state, though where the hole pulls an empty level down, electrons can drift into it. Charges are Bader's, from critic2, and count the hole's own. They're only a rough guide to a shift, since a hole makes its atom's basin swell, and the border between two atoms of one element moves easily. So a species' gain of Bader electrons overstates what the hole draws from the slab, most of all where its atom is bonded to the surface. A bond here is a distance within about 0.4 Å of the sum of two covalent radii.", "scale": "The calculation gives only differences, so each functional is made to match one measured line of each element, which no shift depends on: O 1s at 539.9 eV in H2O gas (as given by Ozaki et al., 2016); C 1s at 290.84 eV in CH4 gas (as given by Wang and Chong, 2025).", "known_errors": "Our lab check was on OH, water and small molecules on oxides, half of them on TiO₂. r²SCAN missed 14 measured shifts between two lines of one element in one sample by 0.30 eV on average, or 11% of their mean size (HSE06 by 0.31 eV and PBEsol by 0.29 eV), and by 1.1 at most, and had the right sign in 14 of the 14 of 0.2 eV or more. It missed 4 distances between lines of unlike elements by 0.34 eV on average, or 0.16% (HSE06 by 0.26 eV and PBEsol by 0.53 eV), and by 0.5 at most. That met our own marks. It had no case like this one, with such a species on this sort of substrate, so these values' errors may be larger. On the molecules by which we chose the PAW files, r²SCAN's shifts differed on average from those of all-electron PySCF, whose whole core relaxes, by 0.03 eV for O (2%; 8 molecules; 0.05 eV in the final-state part alone) and 0.05 eV for C (1%; 10 molecules; 0.03 eV in the final-state part alone). In tests on a few insulators and semiconductors, a line moved by 0.03 eV on average and 0.16 at most with the holes twice as far apart, at the same coverage (21 holes, in PBEsol); by 0.03 eV on average and 0.10 at most with a thicker slab (9 holes, in PBEsol); by 0.01 eV on average and 0.08 at most with a finer k-mesh (15 holes, in PBEsol); by 0.03 eV on average and 0.13 at most with a cutoff of 600 eV and exact projectors (9 holes, in r²SCAN). Between our thin slabs of one compound, the distance of the substrate's own lines from each other varies by up to about 0.4 eV (0.7 in SrTiO₃). No shift of a surface species from a free molecule was checked against measurements, and such a one also has the error of the face's vacuum level. The lines are for this coverage, and include the field of the species in the other cells. In three PBEsol tests outside metals, a quarter of the coverage moved a line by 0.14 to 0.37 eV, or 14 to 27% of the species' change to the vacuum level. A line also depends on its structure: bonds 0.02 Å shorter moved one molecule's Hf 4f by 0.22 eV.", "not_calculated": "La's line, which charge transfer splits in two.", "substrate": {"about": "Its own lines are of a hole on one atom near the clean slab's middle, which is only 5 Å under its outermost atoms, moved by their initial-state shifts to the mean of that element's atoms there.", "doubt": "The energy of the hole in O was slow to settle, so such a line, and the shifts from it, are less sure.", "binding_energy_eV": {"O 1s": {"r²SCAN": 533.14, "HSE06": 533.09, "PBEsol": 533.43}}, "electronic_permittivity_in_the_slab's_middle_in_r²SCAN": 4.4, "change_of_the_vacuum_level_from_the_clean_face's_in_r²SCAN_eV": 0.08}, "lines": [{"line": "O 1s", "atom": "O1", "which_is": "O in AcOH, bonded to C, and to 2 La of the surface", "atoms_like_it_with_itself": 1, "bond_lengths_ang": {"C": [1.35], "surface La": [2.43, 2.92]}, "height_over_the_clean_face's_outermost_heavy_atom_ang": 1.1, "doubt": "Its energy was slow to settle, as La₂O₃'s is without a hole too, and so is a little less sure.", "binding_energy_eV": {"r²SCAN": 534.89, "HSE06": 534.86, "PBEsol": 535.03}, "shifts": [{"from": "the substrate's own line", "eV": {"r²SCAN": 1.75, "HSE06": 1.77, "PBEsol": 1.6}, "initial-state_part_in_r²SCAN_eV": 0.58, "final-state_part_in_r²SCAN_eV": 1.17}, {"from": "free AcOH's O bonded to C", "eV": {"HSE06": -3.34, "PBEsol": -3.23}, "initial-state_part_in_r²SCAN_eV": -1.16, "final-state_part_in_r²SCAN_eV": -2.13}], "in_r²SCAN": {"bader_charge_without_and_with_the_hole_e": [-1.3, -0.75], "species'_gain_of_bader_electrons_with_the_hole": 0.29, "correction_for_the_hole's_images_already_included_eV": 3.0}}, {"line": "C 1s", "atom": "C2", "which_is": "C in AcOH, bonded to 2 O and C, and to O and La of the surface", "atoms_like_it_with_itself": 1, "bond_lengths_ang": {"O": [1.35, 1.48], "C": [1.52], "surface O": [1.42], "surface La": [3.01]}, "height_over_the_clean_face's_outermost_heavy_atom_ang": 1.5, "doubt": "Its energy was slow to settle, as La₂O₃'s is without a hole too, and so is a little less sure.", "binding_energy_eV": {"r²SCAN": 293.15, "HSE06": 293.32, "PBEsol": 293.12}, "shifts": [{"from": "free AcOH's C bonded to 2 O and C", "eV": {"r²SCAN": -2.11, "HSE06": -2.15, "PBEsol": -2.04}, "initial-state_part_in_r²SCAN_eV": -0.04, "final-state_part_in_r²SCAN_eV": -2.07}], "in_r²SCAN": {"bader_charge_without_and_with_the_hole_e": [1.58, 0.4], "species'_gain_of_bader_electrons_with_the_hole": 0.68, "correction_for_the_hole's_images_already_included_eV": 3.07}}, {"line": "O 1s", "atom": "O3", "which_is": "O in AcOH, bonded to H and C, and to La of the surface", "atoms_like_it_with_itself": 1, "bond_lengths_ang": {"H": [0.97], "C": [1.48], "surface La": [2.58]}, "height_over_the_clean_face's_outermost_heavy_atom_ang": 1.9, "doubt": "Its energy was slow to settle, as La₂O₃'s is without a hole too, and so is a little less sure.", "binding_energy_eV": {"r²SCAN": 536.95, "HSE06": 536.99, "PBEsol": 536.99}, "shifts": [{"from": "the substrate's own line", "eV": {"r²SCAN": 3.81, "HSE06": 3.9, "PBEsol": 3.56}, "initial-state_part_in_r²SCAN_eV": 2.07, "final-state_part_in_r²SCAN_eV": 1.74}, {"from": "free AcOH's O bonded to H and C", "eV": {"r²SCAN": -3.19, "HSE06": -3.16, "PBEsol": -3.15}, "initial-state_part_in_r²SCAN_eV": -1.29, "final-state_part_in_r²SCAN_eV": -1.9}], "in_r²SCAN": {"bader_charge_without_and_with_the_hole_e": [-1.18, -0.75], "species'_gain_of_bader_electrons_with_the_hole": 0.25, "correction_for_the_hole's_images_already_included_eV": 3.07}}, {"line": "C 1s", "atom": "C4", "which_is": "C in AcOH, bonded to 3 H and C", "atoms_like_it_with_itself": 1, "bond_lengths_ang": {"H": [1.09, 1.09, 1.09], "C": [1.52]}, "height_over_the_clean_face's_outermost_heavy_atom_ang": 2.7, "doubt": "Its energy was slow to settle, as La₂O₃'s is without a hole too, and so is a little less sure.", "binding_energy_eV": {"r²SCAN": 289.32, "HSE06": 289.36, "PBEsol": 289.31}, "shifts": [{"from": "free AcOH's C bonded to 3 H and C", "eV": {"r²SCAN": -2.25, "HSE06": -2.25, "PBEsol": -2.25}, "initial-state_part_in_r²SCAN_eV": -0.88, "final-state_part_in_r²SCAN_eV": -1.37}], "in_r²SCAN": {"bader_charge_without_and_with_the_hole_e": [0.01, -1.08], "species'_gain_of_bader_electrons_with_the_hole": 0.2}}, {"line": "O 1s", "atom": "O5", "which_is": "surface O bonded to 3 La, and to C of the species", "atoms_like_it_with_itself": 1, "bond_lengths_ang": {"La": [2.45, 2.62, 2.63], "species C": [1.42]}, "height_over_the_clean_face's_outermost_heavy_atom_ang": 0.5, "doubt": "Its energy was slow to settle, as La₂O₃'s is without a hole too, and so is a little less sure.", "binding_energy_eV": {"r²SCAN": 535.22, "HSE06": 535.23, "PBEsol": 535.36}, "shifts": [{"from": "the substrate's own line", "eV": {"r²SCAN": 2.08, "HSE06": 2.14, "PBEsol": 1.93}, "initial-state_part_in_r²SCAN_eV": 1.17, "final-state_part_in_r²SCAN_eV": 0.91}], "in_r²SCAN": {"bader_charge_without_and_with_the_hole_e": [-1.3, -0.77], "correction_for_the_hole's_images_already_included_eV": 2.93}}, {"line": "O 1s", "atom": "O6", "which_is": "surface O bonded to 4 La", "atoms_like_it_with_itself": 1, "bond_lengths_ang": {"La": [2.3, 2.34, 2.36, 2.72]}, "height_over_the_clean_face's_outermost_heavy_atom_ang": -0.8, "doubt": "Its energy was slow to settle, as La₂O₃'s is without a hole too, and so is a little less sure.", "binding_energy_eV": {"r²SCAN": 533.05, "HSE06": 533.01, "PBEsol": 533.33}, "shifts": [{"from": "the substrate's own line", "eV": {"r²SCAN": -0.09, "HSE06": -0.08, "PBEsol": -0.09}, "initial-state_part_in_r²SCAN_eV": -0.25, "final-state_part_in_r²SCAN_eV": 0.16}], "in_r²SCAN": {"bader_charge_without_and_with_the_hole_e": [-1.36, -0.84], "correction_for_the_hole's_images_already_included_eV": 2.74}}], "agreement_of_the_functionals": {"shifts_whose_sign_they_agree_on": 7, "shifts_whose_sign_they_disagree_on": 0, "other_shifts_within_0.1_eV_of_zero_in_one_or_more": 1, "their_mean_span": "0.12 eV, or 5% of the shifts' mean size"}, "clean_face's_top_atoms'_binding_energies_in_r²SCAN_eV": ["O bonded to 3 La, 0.0 Å deep: 533.11", "O bonded to 6 La, 2.1 Å deep: 532.89"], "structure": {"about": "In Å, with z along the outward normal. The atoms with lines are numbered, and the rest of the species and the slab's nearest atoms follow.", "cell_ang": [[11.786, 0.0, 0.0], [-5.893, 10.207, 0.0], [0.0, 0.0, 24.0]], "atoms": ["O1 0.00 0.00 0.00", "C2 -0.54 1.16 0.43", "O3 -1.96 0.93 0.80", "C4 0.16 1.76 1.64", "O5 -0.60 2.10 -0.63", "O6 1.45 -1.48 -1.88", "H -0.36 2.66 1.97", "H 1.19 2.02 1.37", "H 0.18 1.04 2.45", "H -2.01 -0.02 0.98", "La 3.45 -2.61 -1.78", "La -0.70 -2.37 -1.55", "La 1.43 0.87 -1.76", "La -0.59 4.32 -1.68", "O -2.69 -1.39 -0.96", "La -2.66 0.87 -1.68", "La 1.37 -1.41 -4.60", "O 3.55 -0.07 -3.23", "O 1.43 -4.00 -3.28", "O -0.84 -0.12 -3.16", "O 3.31 2.04 -1.03", "O 1.22 3.07 -3.10", "O -2.39 3.14 -3.14", "O -4.58 2.07 -1.24"]}, "run_times": ["the ground state of a slab in VASP, in PBEsol and then r²SCAN and then HSE06, with its answer to a field (98 atoms): 5,282 s on 16 vCPUs (AMD EPYC).", "a core hole of a slab in VASP, in PBEsol and then r²SCAN and then HSE06, 6 runs (98 atoms): 1,483 to 2,206 s each on 16 vCPUs (AMD EPYC, Intel Xeon)."]}